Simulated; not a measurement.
{"material": "ScPd₂Ga on 3C-SiC(001)", "family": "contacts to silicon carbide", "design": {"semiconductor": "3C-SiC", "face": "(001)", "contact": "ScPd2Ga"}, "name": "ScPd₂Ga on 3C-SiC(001)", "semiconductor": "3C-SiC", "semiconductor_face": "(001)", "contact": "ScPd2Ga", "contact_structure": "relaxed from COD 1523491", "contact_space_group": "Fm-3m", "spin": "none, so any magnetic order is left out", "terminating_element": null, "segregated_element": null, "method": "Periodic cells of alternating semiconductor and contact, each with two interfaces and its own orientation of the contact, which takes the strain. The learned potential PET-MAD chose each cell's endings and arrangement. Our DFT code then relaxed all but the semiconductor's middle in r²SCAN (PAW, 480 eV). A barrier joins r²SCAN's Fermi level to the bulk's HSE06 band edges through the electrostatic potential in that middle, with spin–orbit coupling in the valence edge. It and the interface energy are means of the cell's two interfaces. The interface energy is against the bulk semiconductor and the strained contact, whose strain energy is the learned potential's, at the chemical potentials given, which are in the middle of any range that is left free, and against the pure element for any added atoms. That with no reservoir has each cell at the potentials that favour it least, of those that the two crystals allow. A relaxation has settled once its forces are under 0.12 eV/Å and the next step promises under 0.03 eV, or once they are under 0.35 eV/Å and two steps have gained under 0.03 eV.", "check_against_measurements": {"summary": "This method failed its comparison with measurements on such contacts. Against 8 published barriers of cleanly laid or reacted contacts on bare 6H-SiC, it was 0.39 eV off (root mean square), and 0.18 eV too high on average. Seven more, on oxygen-covered 3C-SiC, were 0.71 eV too low. Over all 15, the difference between two contacts was 0.51 eV off, which is worse than the 0.41 eV of predicting none, and had the right sign in only 12 of 23 pairs that differ by 0.2 eV or more. Most compounds, and interface energies, are unchecked. The calculated gaps are 0.11 to 0.14 eV under the measured ones in Hara's thesis (Kyoto University). So these values are this method's, and aren't known to be a real contact's.", "properties": {}}, "notes": ["with one cell, the barrier is that of the arrangement found, and another search could give a different one", "every interface is clean and at 0 K; the search lets the outer 3 to 4 Å of each crystal mix, which for a reactive metal can take up most or all of the contact, as that may be only 11 Å thick", "the search is short and can miss the lowest arrangement, and the barriers have no image lowering or band bending", "the k-mesh is shifted to leave out the zone's centre, so states at a band's very edge aren't sampled; a negative barrier means that the Fermi level lies in the band, and its size is rough", "VASP supplied the band edges' small steps from the k-mesh to the true extrema, and the spin–orbit shift"], "electron_barrier_eV": 0.7, "hole_barrier_eV": 1.52, "hse06_band_gap_eV": 2.22, "interface_energy_J_per_m2": 0.86, "interface_energy_with_no_reservoir_J_per_m2": 2.17, "values_are": "means over the cells", "cells_without_a_result": 0, "barrier_standard_error_eV": 0.27, "barrier_standard_error_is": "from the 0.27 eV by which such a contact's cells usually scatter", "chemical_potentials_against_the_elements_eV": {"Si": -0.36, "C": -0.36, "Sc": -1.2, "Pd": -0.6, "Ga": -1.2}, "cells": [{"contact_face": "(100)", "contact_strains_percent": [-2.8, -2.8], "area_angstrom2": 37.9, "formula": "C36Ga8Pd20Sc8Si40", "electron_barrier_eV": 0.7, "hole_barrier_eV": 1.52, "interface_energy_J_per_m2": 0.86, "k_mesh": [4, 4, 1], "largest_force_eV_per_angstrom": 0.079, "relaxation_settled": true, "thickest_mixed_layer_angstrom": 0.0, "contact_atoms": 36, "contact_atoms_over_3.6_angstrom_from_the_semiconductors": 28, "structure_from_the_learned_potential": {"lattice_angstrom": [[6.157, 0.0, 0.0], [0.0, 6.157, 0.0], [-0.014, -3.095, 36.51]], "species": ["Ga", "Ga", "Sc", "Sc", "Pd", "Pd", "Pd", "Pd", "Si", "Si", "Si", "Si", "C", "C", "C", "C", "Si", "Si", "Si", "Si", "C", "C", "C", "C", "Si", "Si", "Si", "Si", "C", "C", "C", "C", "Si", "Si", "Si", "Si", "C", "C", "C", "C", "Si", "Si", "Si", "Si", "C", "C", "C", "C", "Si", "Si", "Si", "Si", "C", "C", "C", "C", "Si", "Si", "Si", "Si", "C", "C", "C", "C", "Si", "Si", "Si", "Si", "C", "C", "C", "C", "Si", "Si", "Si", "Si", "C", "C", "C", "C", "Si", "Si", "Si", "Si", "Pd", "Pd", "Pd", "Pd", "Sc", "Sc", "Ga", "Ga", "Pd", "Pd", "Pd", "Pd", "Sc", "Sc", "Ga", "Ga", "Pd", "Pd", "Pd", "Pd", "Sc", "Sc", "Ga", "Ga", "Pd", "Pd", "Pd", "Pd"], "cartesian_positions_angstrom": [[1.543, 6.164, -13.813], [4.622, 3.086, -13.813], [4.623, 6.166, -13.822], [1.544, 3.088, -13.822], [0.003, 1.548, -12.201], [0.001, 4.625, -12.201], [3.082, 4.627, -12.2], [3.08, 1.546, -12.201], [1.54, 4.628, -10.366], [4.62, 4.618, -10.365], [4.619, 1.55, -10.366], [1.541, 1.539, -10.366], [4.618, 6.162, -9.259], [1.539, 3.083, -9.259], [1.538, 0.005, -9.258], [4.617, 3.083, -9.259], [3.079, 0.004, -8.172], [0.001, 3.083, -8.172], [6.156, 0.004, -8.172], [3.078, 3.083, -8.172], [6.157, 1.543, -7.085], [-0.001, 4.621, -7.083], [3.078, 1.543, -7.085], [3.078, 4.622, -7.084], [1.54, 1.541, -5.991], [4.618, 1.541, -5.99], [1.539, 4.619, -5.989], [4.617, 4.62, -5.99], [1.539, 0.002, -4.901], [1.539, 3.079, -4.901], [4.618, 0.002, -4.901], [4.618, 3.08, -4.901], [3.079, 3.079, -3.81], [3.079, 0.0, -3.81], [6.157, 3.079, -3.81], [6.157, 0.0, -3.81], [3.079, 4.618, -2.721], [3.079, 1.539, -2.721], [6.157, 4.618, -2.721], [6.157, 1.539, -2.721], [4.618, 1.539, -1.633], [4.618, 4.618, -1.633], [1.539, 1.539, -1.633], [1.539, 4.618, -1.633], [4.618, 3.079, -0.544], [4.618, 0.0, -0.544], [1.539, 3.079, -0.544], [1.539, 0.0, -0.544], [0.0, 0.0, 0.544], [0.0, 3.079, 0.544], [3.079, 0.0, 0.544], [3.079, 3.079, 0.544], [0.0, 1.539, 1.633], [0.0, 4.618, 1.633], [3.079, 1.539, 1.633], [3.079, 4.618, 1.633], [1.539, 4.618, 2.721], [1.539, 1.539, 2.721], [4.618, 4.618, 2.721], [4.618, 1.539, 2.721], [1.539, 0.0, 3.81], [1.539, 3.079, 3.81], [4.618, 0.0, 3.81], [4.618, 3.079, 3.81], [3.079, 3.077, 4.899], [3.079, -0.002, 4.898], [6.157, 3.076, 4.899], [6.157, -0.002, 4.899], [6.157, 4.615, 5.993], [3.078, 4.616, 5.993], [3.078, 1.536, 5.992], [6.157, 1.537, 5.992], [4.618, 4.615, 7.08], [4.618, 1.534, 7.079], [1.54, 4.613, 7.08], [1.54, 1.536, 7.079], [1.54, 6.153, 8.165], [4.618, 3.074, 8.165], [4.618, 6.153, 8.167], [1.54, 3.074, 8.167], [3.074, 6.151, 9.271], [6.152, 3.072, 9.271], [3.086, 3.073, 9.272], [0.007, 6.151, 9.271], [3.074, 1.53, 11.104], [6.152, 4.609, 11.104], [3.075, 4.61, 11.105], [6.154, 1.531, 11.105], [1.535, 3.071, 12.727], [4.614, 6.149, 12.727], [1.534, 6.15, 12.718], [4.612, 3.071, 12.718], [6.153, 4.61, 14.334], [3.075, 1.531, 14.334], [6.151, 1.533, 14.335], [3.072, 4.611, 14.335], [1.533, 6.152, 16.044], [4.612, 3.074, 16.044], [1.534, 3.072, 16.03], [4.612, 6.15, 16.03], [3.073, 4.61, 17.707], [6.152, 1.532, 17.707], [3.072, 1.533, 17.709], [6.15, 4.611, 17.709], [4.61, 6.151, 19.372], [1.531, 3.073, 19.372], [4.61, 3.071, 19.386], [1.531, 6.15, 19.386], [6.15, 4.609, 21.079], [3.072, 1.53, 21.079], [6.148, 1.532, 21.081], [3.07, 4.611, 21.081]]}, "structure_relaxed_in_r2scan": {"lattice_angstrom": [[6.157, 0.0, 0.0], [0.0, 6.157, 0.0], [-0.01, -3.091, 36.721]], "species": ["Ga", "Ga", "Sc", "Sc", "Pd", "Pd", "Pd", "Pd", "Si", "Si", "Si", "Si", "C", "C", "C", "C", "Si", "Si", "Si", "Si", "C", "C", "C", "C", "Si", "Si", "Si", "Si", "C", "C", "C", "C", "Si", "Si", "Si", "Si", "C", "C", "C", "C", "Si", "Si", "Si", "Si", "C", "C", "C", "C", "Si", "Si", "Si", "Si", "C", "C", "C", "C", "Si", "Si", "Si", "Si", "C", "C", "C", "C", "Si", "Si", "Si", "Si", "C", "C", "C", "C", "Si", "Si", "Si", "Si", "C", "C", "C", "C", "Si", "Si", "Si", "Si", "Pd", "Pd", "Pd", "Pd", "Sc", "Sc", "Ga", "Ga", "Pd", "Pd", "Pd", "Pd", "Sc", "Sc", "Ga", "Ga", "Pd", "Pd", "Pd", "Pd", "Sc", "Sc", "Ga", "Ga", "Pd", "Pd", "Pd", "Pd"], "cartesian_positions_angstrom": [[1.541, 6.164, -13.799], [4.62, 3.085, -13.799], [4.619, 6.164, -13.867], [1.541, 3.086, -13.867], [0.0, 1.546, -12.203], [0.001, 4.624, -12.203], [3.079, 4.625, -12.203], [3.08, 1.545, -12.203], [1.54, 4.633, -10.347], [4.618, 4.609, -10.347], [4.618, 1.555, -10.347], [1.54, 1.53, -10.347], [4.618, 6.16, -9.27], [1.54, 3.082, -9.27], [1.539, 0.003, -9.255], [4.618, 3.082, -9.255], [3.081, 0.002, -8.175], [0.002, 3.081, -8.175], [6.155, 0.002, -8.175], [3.076, 3.081, -8.174], [6.158, 1.542, -7.084], [-0.0, 4.62, -7.084], [3.079, 1.541, -7.084], [3.079, 4.62, -7.084], [1.54, 1.54, -5.992], [4.618, 1.541, -5.992], [1.539, 4.619, -5.992], [4.618, 4.619, -5.992], [1.54, 0.001, -4.901], [1.539, 3.08, -4.901], [4.618, 0.001, -4.901], [4.618, 3.08, -4.901], [3.079, 3.079, -3.81], [3.079, 0.0, -3.81], [6.157, 3.079, -3.81], [6.157, 0.0, -3.81], [3.079, 4.618, -2.721], [3.079, 1.539, -2.721], [6.157, 4.618, -2.721], [6.157, 1.539, -2.721], [4.618, 1.539, -1.633], [4.618, 4.618, -1.633], [1.539, 1.539, -1.633], [1.539, 4.618, -1.633], [4.618, 3.079, -0.544], [4.618, 0.0, -0.544], [1.539, 3.079, -0.544], [1.539, 0.0, -0.544], [0.0, 0.0, 0.544], [0.0, 3.079, 0.544], [3.079, 0.0, 0.544], [3.079, 3.079, 0.544], [0.0, 1.539, 1.633], [0.0, 4.618, 1.633], [3.079, 1.539, 1.633], [3.079, 4.618, 1.633], [1.539, 4.618, 2.721], [1.539, 1.539, 2.721], [4.618, 4.618, 2.721], [4.618, 1.539, 2.721], [1.539, 0.0, 3.81], [1.539, 3.079, 3.81], [4.618, 0.0, 3.81], [4.618, 3.079, 3.81], [3.079, 3.079, 4.897], [3.078, -0.001, 4.896], [6.157, 3.078, 4.897], [6.157, -0.001, 4.897], [6.157, 4.617, 5.985], [3.078, 4.618, 5.986], [3.078, 1.538, 5.984], [6.157, 1.538, 5.985], [4.618, 4.619, 7.073], [4.617, 1.536, 7.072], [1.539, 4.614, 7.073], [1.539, 1.541, 7.072], [1.539, 6.156, 8.149], [4.618, 3.077, 8.149], [4.618, 6.156, 8.163], [1.539, 3.077, 8.164], [3.066, 6.155, 9.236], [6.145, 3.076, 9.237], [3.09, 3.076, 9.237], [0.012, 6.155, 9.237], [3.075, 1.536, 11.086], [6.154, 4.615, 11.086], [3.076, 4.615, 11.086], [6.154, 1.536, 11.086], [1.535, 3.074, 12.728], [4.614, 6.153, 12.728], [1.535, 6.153, 12.666], [4.614, 3.075, 12.666], [6.154, 4.614, 14.323], [3.075, 1.535, 14.323], [6.152, 1.535, 14.322], [3.074, 4.614, 14.322], [1.534, 6.153, 16.068], [4.613, 3.074, 16.068], [1.534, 3.074, 16.041], [4.612, 6.153, 16.041], [3.073, 4.612, 17.767], [6.152, 1.533, 17.767], [3.073, 1.535, 17.767], [6.151, 4.614, 17.767], [4.611, 6.152, 19.481], [1.532, 3.073, 19.481], [4.61, 3.074, 19.504], [1.532, 6.152, 19.504], [6.15, 4.612, 21.239], [3.071, 1.533, 21.239], [6.149, 1.534, 21.238], [3.07, 4.613, 21.238]]}}], "notes_on_the_results": {"notes": ["the search could add or remove atoms at the chemical potentials given, as if from a reservoir, and the interface energy includes what that gained; had the two crystals been their only source, with pure elements left over, the same cells would give 2.17 J/m², or less if those elements reacted in turn"]}, "run_times": ["structure search with the learned potential PET-MAD, 2 runs (112 to 161 atoms): 497 to 947 s each on 16 vCPUs (AMD EPYC).", "r²SCAN relaxation in our DFT code (112 atoms): 54 s on 16 vCPUs (Intel Xeon).", "r²SCAN single point in our DFT code (112 atoms): 270 s on 16 vCPUs (AMD EPYC)."]}